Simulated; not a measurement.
{"formula": "LiSr3Bi2H", "space_group": "Pnma", "property": "Bader charges", "method": {"name": "r²SCAN+rVV10, with Bader's analysis of the density", "program": "our DFT code", "known_error": "In our tests on over 100 crystals, our DFT code's and VASP's mean charges of an element differed by 0.01 e in the median, and by about 0.3 e at most, in perchlorates, where our DFT code's match a calculation with all the electrons."}, "notes": ["Sites are numbered by element in the order of the structure's list, and are given only where an element's atoms differ by 0.05 e or more.", "A Bader charge is not an oxidation state: in a salt it's usually smaller, and in an alloy it also counts how the atoms share the space.", "Our own script averages the atoms' charges, and gives any maximum of the density on a bond between two like atoms of a non-metal or metalloid to those atoms.", "The values leave out spin–orbit coupling.", "The remaining notes are on the crystal's structure and ground state.", "Without spin–orbit coupling, the gap in r²SCAN+rVV10 of a compound of Pb, Bi or Po can be far wider than the real one, as it is in PbTe and Bi₂Te₃.", "With spin–orbit coupling a gap in r²SCAN+rVV10 is usually too narrow, so it needn't be nearer the real one than the gap without."], "structure": {"cell": {"a": 12.86, "b": 4.785, "c": 13.116}, "sites": [["Li", "4c", 0.1364, 0.25, 0.1432], ["Sr", "4c", 0.0602, 0.25, 0.3764], ["Sr", "4c", 0.2155, 0.25, 0.7103], ["Sr", "4c", 0.3652, 0.25, 0.4377], ["Bi", "4c", 0.3131, 0.25, 0.0127], ["Bi", "4c", 0.4803, 0.25, 0.6775], ["H", "4c", 0.2322, 0.25, 0.2766]], "relaxed_in": "r²SCAN+rVV10", "starting_structure": "a guess, made by putting other elements into another crystal's structure, and relaxing or resizing it with learned potentials"}, "values": {"mean_charges_e": {"Li": 0.85, "Sr": 1.39, "Bi": -2.1, "H": -0.82}, "charges_of_unlike_sites_e": {"Bi1": -2.06, "Bi2": -2.13}, "mean_basin_volumes_Å3": {"Li": 3.9, "Sr": 21.7, "Bi": 59.2, "H": 14.3}}, "ground_state": {"method": "r²SCAN+rVV10", "program": "our DFT code", "energy_above_hull_meV_per_atom": 0, "magnetic_order": "none"}, "run_times": {"this_property": ["Our DFT code, r²SCAN+rVV10 single point with Bader charges (28 atoms, 48 k-points): 30 s on 16 vCPUs (Intel Xeon)."]}}